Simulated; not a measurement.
{"formula": "Mg3ZnSe4", "space_group": "P-43m", "property": "point defect", "of": {"defect": "Li on Mg's site"}, "method": {"name": "r²SCAN+rVV10 supercell at one k-point, searched from several starting structures in PBEsol, corrected for its size, and set against HSE06's band edges", "program": "VASP 6.6.1, with our DFT code for the band edges and the permittivity, and pydefect 0.10.1 for the correction", "known_error": "Twenty-four acceptors' levels were 0.26 eV from measured ones on average, and mostly too deep, and localised holes were up to 0.8 eV too deep; formation energies were 0.5 eV off for Schottky and Frenkel pairs, nearly all in halides, and a like calculation of neutral oxygen vacancies was 0.8 eV off."}, "notes": ["Charges from +3 to −1 were calculated, in a supercell of 48 atoms whose images lie 10.1 Å apart. There, at one mean-value k-point, away from Γ, VASP relaxed 18 defect structures with PBEsol, and then, with r²SCAN+rVV10, the best at each charge that the defect held. A relaxation stops, often at its first step in the second functional, once it is predicted to gain under 4 meV more in the first or 8 meV in the second, and that gain is counted. One that runs out of steps may have up to 50 meV left. The size correction (after Kumagai and Oba) uses a static permittivity of 7.3.", "The remaining notes are on the crystal's structure and ground state.", "The gap in r²SCAN+rVV10 is typically 20 to 30% too narrow, by our tests."], "caution": "Some of these results are doubtful; see the notes after them.", "structure": {"cell": {"a": 5.857}, "sites": [["Mg", "3c", 0, 0.5, 0.5], ["Zn", "1a", 0, 0, 0], ["Se", "4e", 0.2434, 0.2434, 0.2434]], "relaxed_in": "r²SCAN+rVV10", "starting_structure": "a calculated one from the Alexandria database"}, "values": {"host_band_gap_eV": 3.25, "stable_charges": [0, -1], "further_charges_may_be_stable": true, "transition_levels": [{"charges": "0/-1", "above_valence_band_eV": 0.89, "below_conduction_band_eV": 2.36, "kind": "hole localised at the defect"}], "formation_energy_with_fermi_level_at_valence_band_top_eV": {"+1": 1.25, "0": 0.99, "-1": 1.88}, "formation_energy_with_fermi_level_in_mid_gap_eV": 0.26, "growth_for_these_energies": {"favours_the_defect": "most", "chemical_potentials_from_elements_at_0_K_eV": {"Li": -2.1, "Mg": -2.88}, "in_equilibrium_with": ["the phases into which the crystal would decompose, in its place", "solid MgSe from the Materials Project", "solid Li₂Se from the Materials Project", "solid MgSe₂ from the Materials Project"]}, "unpaired_electrons": {"0": 1, "-1": 0}, "capture_of_a_carrier": {"charge_before": 0, "captures": "electron", "zero_phonon_line_eV": 2.36, "relaxation_energy_eV": 0.65, "mean_phonon_energy_meV": 26, "huang_rhys_factor": 24.9, "classical_barrier_to_nonradiative_capture_eV": 1.11, "emission_peak_if_radiative_eV": 1.71, "emission_width_at_300_K_eV": 0.45}}, "ground_state": {"method": "r²SCAN+rVV10", "program": "our DFT code", "energy_above_hull_meV_per_atom": 31, "magnetic_order": "none"}, "notes_on_the_results": {"notes": ["Aligned by the mean electrostatic potential, HSE06's valence-band top lies 0.34 eV below r²SCAN+rVV10's, and its conduction-band bottom 0.13 eV above r²SCAN+rVV10's, whose gap is 2.78 eV with the supercell's settings. Unless it is said below, a deep level stays put while those edges move, so its depth changes by that edge's shift.", "At the level (0/−1) the hole is localised on a single Se (one with 1 Li, 2 Mg and 1 Zn neighbours). Its energy is taken from the orbital that it empties, in the distorted cell with that orbital filled, since r²SCAN would spread it out, and moves with the valence-band top from r²SCAN to HSE06. It isn't known whether the defect can turn positive, since no starting structure put a second hole into the first one's distortion.", "At a charge of −1, it has 4 Se at 2.51 Å, where Mg had 4 Se at 2.56 Å. At a charge of 0 the defect has the localised hole. 70% of its orbital is on one Se. The Se's bond to Zn, of 2.43 Å, lengthens by 0.08 Å, its bond to Li, of 2.51 Å, lengthens by 0.56 Å, and its 2 bonds to Mg, of 2.53 Å, lengthen by 0.09 Å. The Se moves 0.39 Å relative to those neighbours.", "At a charge of +1 it or the atoms near it can rearrange, but the best such structure that was found misses being stable by 0.25 eV where it comes nearest: it has 4 Se at 2.39 to 2.57 Å, where Mg had 4 Se at 2.56 Å, and lies 0.5 Å off the site, and 2 Se atoms have moved 0.9 Å off their sites, and two Se have formed a bond of 2.43 Å.", "These energies put the crystal 31 meV per atom above its competing phases of other formulas, so it is taken as level with them, which narrows the chemical potentials' range or fixes them.", "At a charge of 0 the defect can capture an electron from the conduction-band bottom, which frees 2.36 eV. The atoms then move, by 4.2 amu^½ Å in mass-weighted distance, and give 0.65 eV to phonons, so the emission peaks at 1.71 eV. Of that relaxation, 0.14 eV is the correction for the cell's size, mostly for the ions' polarisation beyond it. The motion and its forces are only those within the cell. By the forces that set off that motion, the phonons' mean energy is 26 meV, and so the Huang–Rhys factor is 25. That makes the band 0.31 eV wide at half its height in the cold, and 0.45 eV at 300 K. The two states' parabolas cross 1.1 eV up, which is the classical barrier to capture without light. Any error in HSE06's gap passes into these energies. Stiff modes rule the phonons' mean energy, so the Huang–Rhys factor is a lower bound. In our tests in GaN, this method's emission peaks were 0.15 to 0.9 eV too low.", "With the Fermi level less than 1.36 eV below the conduction-band bottom its energy is below zero, so it would form until it had pushed the Fermi level back.", "Only the nearest neighbours are listed, so longer bonds may be left out. HSE06 often makes so wide a gap too narrow, by a few tenths of an eV or, in the widest, by over 2 eV, so levels may lie further from one edge or both than is given, and one just inside the true gap may be missed. The edges' error also passes into the formation energies of charged states, and of those with a shallow or localised carrier."]}, "run_times": {"this_property": ["Our DFT code, r²SCAN single point, 2 runs (8 atoms): 7 s (54 k-points) and 27 s (256 k-points) on 4 vCPUs.", "Our DFT code, r²SCAN single point with band energies, 3 runs (8 atoms): from 4 s (54 k-points, bands at 2 k-points) to 9 s (54 k-points, bands at 19 k-points) on 4 vCPUs, summing to 21 s.", "Our DFT code, HSE06 single point (8 atoms, 54 k-points): 9 s on 16 vCPUs (AMD EPYC).", "Our DFT code, r²SCAN DFPT Γ-point phonons, permittivity and Born charges with their ground state (8 atoms, 5×5×5 k-mesh, further k-points of its own for the field's response): 71 s on 4 vCPUs (Intel Xeon 6975P-C).", "pydefect, finite-size charge corrections, 24 runs: 2 to 5 s each on 4 vCPUs (AMD EPYC), summing to 78 s.", "Its runs, timed or not, include those on the perfect crystal, and any on an element, but not those behind its hull of competing phases."]}}